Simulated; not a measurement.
{"molecule": "ZrCl3Br", "what": "How bromotrichlorozirconium ionises, takes up an electron and breaks into ions, in the gas", "formula": "BrCl3Zr", "about": "Each species is calculated as one molecule in vacuum, in its lowest form found. Molecules are chosen to fill series, and some have never been made.", "series": ["The ions of MCl3Br, in the gas", "The ions of ZrCl3X, in the gas", "The ions of ZrClₙBr, in the gas", "The ions of ZrCl₄₋ₙBrₙ, in the gas", "Ions by the loss of Cl from MCl3Br, in the gas", "Ions by the loss of Cl from ZrCl3X, in the gas", "Ions by the loss of Cl from ZrClₙBr, in the gas", "Ions by the loss of Cl from ZrCl₄₋ₙBrₙ, in the gas", "Ions by the loss of Br from MCl3Br, in the gas", "Ions by the loss of X from ZrCl3X, in the gas", "Ions by the loss of Br from ZrClₙBr, in the gas", "Ions by the loss of Br from ZrCl₄₋ₙBrₙ, in the gas"], "method": {"program": "PySCF 2.15.1, with density fitting. Our own code converges most of its orbitals, by direct minimisation, moves the atoms, and does some of its sums in a faster order.", "structures": "Relaxed in ωB97X-D3(BJ) and def2-TZVP (def2-SVP on C and H past 12 atoms), with core potentials beyond Kr, and with diffuse s and p functions for an anion. Differences of its forces gave the harmonic vibrations. Hirshfeld's charges and spins rest on spherical, spin-restricted Hartree–Fock atoms in their ground configurations, with fractional fillings.", "search": "A neutral's shapes, conformers and spins were searched with the learned potential OrbMol-v2, and then with DFT. Each ion was relaxed in its likely spins, first in def2-SVP, from the neutral's structure, from forms that the potential proposed and, with up to 8 atoms, from stretched and bent ones. It's the lowest form that any start reached, even if its bonds changed. Other isomers weren't searched for, and may lie lower.", "energies": "Differences of single points on those structures, with all electrons and scalar relativity (X2C), in x2c-TZVPPall with diffuse s, p and d functions (on H, x2c-TZVPall with a diffuse s). Each electronic state is the lowest found in ωB97X-D3(BJ), and the other methods start from it. Open shells are unrestricted, and so is a singlet where that was found to lower it. The main method is ωB97M-V, whose VV10 term is added after convergence, and B2GP-PLYP is a double hybrid. Each species has the spin that is lowest in ωB97M-V, unless all three other functionals put another lower. PBE0, and r²SCAN more so, tend to spread a hole or an extra electron too widely, which makes such ions too stable. An anion counts only if it holds its electron, in ωB97M-V and at its own structure, since the energy of one that doesn't depends on the basis.", "CCSD(T)": "On BHandHLYP's determinant of the same state, in x2c-QZVPPall with diffuse s to f functions (on H, x2c-TZVPPall with diffuse s and p). The empty orbitals are cut to the natural ones with fillings over about 10⁻⁴, and MP2 adds the rest. The valence is correlated, with the outer core of groups 1 to 12 and the filled d shell of groups 13 and 14. It isn't extrapolated to a complete basis.", "shared_terms": "Every method's value includes the same spin–orbit shift, from two-component X2C with Boettger's screening, in a split-valence basis, with 30% exact and 70% non-collinear Slater exchange, whose spin part is scaled where a transition metal's spin would otherwise change. In tests that scaling itself lowered a state by up to 0.14 eV (2% of an ionisation energy), and which states had it isn't recorded. The shift can also miss much of a degenerate level's lowering, which matters most in small radicals of heavy metals. Adiabatic values and thresholds are for 0 K, with the same unscaled zero-point energies. Vertical ones have none. An affinity is positive where the anion lies below the neutral.", "neutrals_whose_search_was_refined_in_PBE0-D3(BJ)_in_dft": ["ZrCl3Br", "ZrCl2Br", "ZrCl3"]}, "checks_against_measurements": ["On 24 measured vertical ionisation energies of transition metals' compounds (d⁰ and d¹⁰ halides and oxides, metallocenes and two carbonyls), ωB97M-V is off by a mean of 0.22 eV (2.3%), which passes the limit of 5% that was set beforehand, as do its trends. Its mean signed error is -0.7%, and its largest is 0.64 eV. Its differences between related molecules are 32% off, and 27 of the 30 that are clearly not zero have the right sign. The other methods' mean errors are PBE0-D3(BJ) 3.5% on 24, r²SCAN-D4 4.2% on 24, B2GP-PLYP-D3(BJ) 4.2% on 24, CCSD(T) 1.6% on 16.", "On 23 measured adiabatic ionisation energies of transition metals' compounds (small oxides, carbonyls, Cp compounds and three monofluorides), ωB97M-V is off by a mean of 0.22 eV (2.9%), which passes the limit of 5% that was set beforehand, as do its trends. It had no case like this one, so this counts as unchecked.", "On 36 measured adiabatic electron affinities of transition metals' compounds (mostly oxides and carbonyls, with only two halides), ωB97M-V is off by a mean of 0.20 eV (9.8%), which passes the limit of 12% that was set beforehand, as do its trends. It had no case like this one, so this counts as unchecked.", "On 14 measured vertical detachment energies (two thirds of them of metal halides' closed-shell anions), ωB97M-V is off by a mean of 0.13 eV (2.7%), but that is too few to judge. It gave no value for 1 more. Its mean signed error is -2.0%, and its largest is 0.22 eV. Its differences between related molecules are 17% off, and 5 of the 5 that are clearly not zero have the right sign. The other methods' mean errors are PBE0-D3(BJ) 11.1% on 14, r²SCAN-D4 15.0% on 14, B2GP-PLYP-D3(BJ) 5.4% on 14, CCSD(T) 1.2% on 14.", "On 16 measured thresholds of dissociative ionisation (of halomethanes, three hydrides and three carbonyls), ωB97M-V is off by a mean of 0.25 eV (2.1%), which passes the limit of 3% that was set beforehand, as do its trends. It had no case like this one, so this counts as unchecked.", "Vertical affinities and the other thresholds have no check of their own."], "check_of_the_search": "120 of these molecules, of up to 25 atoms, were drawn at random and calculated again from other starts, with twice the search. Of 63 main-group ones, 59 kept their ionisation energies and adiabatic affinity within 0.05 eV (about 0.5% of an ionisation energy), and in 1 a value changed by over 0.2 eV or only one search found the ion. Of 57 with a transition metal, 54 kept their ionisation energies and adiabatic affinity within 0.05 eV (about 0.5% of an ionisation energy), and in none a value changed by over 0.2 eV or only one search found the ion.", "check_in_a_second_code": "Psi4 1.11 repeated ωB97M-V's single points for 56 small molecules drawn at random, from its own first guess and with no search for the electronic state. Of 99 adiabatic ionisation energies and affinities, 88 agree within 0.02 eV (about 0.2% of an ionisation energy, or 1% of an affinity), and 9 differ by over 0.1 eV. In 8 of those Psi4's total energies are the higher, as they would be if it stopped in a higher state. The median difference is 0.3 meV. ", "doubts": ["Some of these results are doubtful; see the notes after them."], "ionisation": {"vertical_ionisation_energy": {"eV": {"ωB97M-V": 11.24, "PBE0-D3(BJ)": 10.99, "r²SCAN-D4": 10.77, "B2GP-PLYP-D3(BJ)": 11.24, "CCSD(T)": 11.31}, "agreement": "They agree on its sign, and span 0.54 eV (5% of ωB97M-V's).", "of_which_eV": {"spin–orbit": -0.12}}, "adiabatic_ionisation_energy": {"eV": {"ωB97M-V": 10.77, "PBE0-D3(BJ)": 10.64, "r²SCAN-D4": 10.63, "B2GP-PLYP-D3(BJ)": 10.8, "CCSD(T)": 10.89}, "agreement": "They agree on its sign, and span 0.26 eV (2% of ωB97M-V's).", "of_which_eV": {"zero-point": 0.0, "spin–orbit": -0.02}}, "the_ion's_relaxation_from_the_neutral's_structure_in_ωB97M-V_eV": -0.56, "the_orbital_that_is_emptied_in_ωB97M-V": {"percent_on": {"Br 4p": 81, "Cl 3p": 16}, "rms_radius_Å": 1.9, "without_that_electron_it_is_a": "doublet"}}, "attachment": {"vertical_electron_affinity": {"eV": {"ωB97M-V": 1.21, "PBE0-D3(BJ)": 1.15, "r²SCAN-D4": 0.99, "B2GP-PLYP-D3(BJ)": 1.02, "CCSD(T)": 1.06}, "agreement": "They agree on its sign, and span 0.22 eV (18% of ωB97M-V's).", "of_which_eV": {"spin–orbit": 0.01}}, "adiabatic_electron_affinity": {"eV": {"ωB97M-V": 1.76, "PBE0-D3(BJ)": 1.64, "r²SCAN-D4": 1.56, "B2GP-PLYP-D3(BJ)": 1.57, "CCSD(T)": 1.63}, "agreement": "They agree on its sign, and span 0.20 eV (11% of ωB97M-V's).", "of_which_eV": {"zero-point": 0.03, "spin–orbit": 0.0}}, "anion's_vertical_detachment_energy": {"eV": {"ωB97M-V": 2.32, "PBE0-D3(BJ)": 2.22, "r²SCAN-D4": 2.08, "B2GP-PLYP-D3(BJ)": 2.13, "CCSD(T)": 2.18}, "agreement": "They agree on its sign, and span 0.24 eV (10% of ωB97M-V's).", "of_which_eV": {"spin–orbit": 0.0}}, "the_ion's_relaxation_from_the_neutral's_structure_in_ωB97M-V_eV": -0.53, "the_extra_electron's_orbital_in_the_relaxed_anion_in_ωB97M-V": {"percent_on": {"Zr 4d": 70, "Cl 3p": 11, "Zr 5s": 6, "Br 4p": 4, "beyond the free atoms' filled and partly filled shells": 8}, "rms_radius_Å": 1.6, "without_that_electron_it_is_a": "singlet"}}, "breaking": {"a_threshold_is": "The least energy that an electron has to bring, for two parts at rest in their lowest forms. An ion can appear later than that, since no barrier or rate of breaking is calculated, and attachment happens only at the molecule's resonances, which aren't calculated either. A negative threshold means that the step gives out energy. To break a bond into neutrals or an ion pair, an electron usually has to excite the molecule first, which can take several eV more than the energy given. Only the breaks that are listed were calculated, and another, such as one within a ligand or the loss of H2 or HX, may need less.", "breaks": [{"parts": [{"species": "ZrCl2Br", "name": "bromodichlorozirconium", "spins": {"ZrCl2Br": "doublet", "ZrCl2Br⁺": "singlet", "ZrCl2Br⁻": "singlet"}, "in_ωB97M-V_eV": {"adiabatic ionisation energy": 7.84, "adiabatic electron affinity": 1.46}}, {"species": "Cl", "name": "chlorine atom", "spins": {"Cl": "doublet", "Cl⁺": "triplet", "Cl⁻": "singlet"}, "in_ωB97M-V_eV": {"adiabatic ionisation energy": 12.99, "adiabatic electron affinity": 3.59}}], "thresholds": [{"bond dissociation energy at 0 K": "ZrCl3Br → ZrCl2Br + Cl", "eV": {"ωB97M-V": 4.84, "PBE0-D3(BJ)": 4.86, "r²SCAN-D4": 4.94, "B2GP-PLYP-D3(BJ)": 4.94, "CCSD(T)": 4.88}, "agreement": "They agree on its sign, and span 0.10 eV (2% of ωB97M-V's).", "of_which_eV": {"zero-point": -0.05, "spin–orbit": -0.04}}, {"dissociative ionisation": "e⁻ + ZrCl3Br → ZrCl2Br⁺ + Cl + 2 e⁻", "eV": {"ωB97M-V": 12.68, "PBE0-D3(BJ)": 12.6, "r²SCAN-D4": 12.65, "B2GP-PLYP-D3(BJ)": 12.68, "CCSD(T)": 12.7}, "agreement": "They agree on its sign, and span 0.10 eV (1% of ωB97M-V's).", "of_which_eV": {"zero-point": -0.03, "spin–orbit": -0.04}, "dissociation_energy_of_ZrCl3Br⁺_into_these_in_ωB97M-V_eV": 1.91}, {"dissociative ionisation": "e⁻ + ZrCl3Br → ZrCl2Br + Cl⁺ + 2 e⁻", "eV": {"ωB97M-V": 17.83, "PBE0-D3(BJ)": 17.83, "r²SCAN-D4": 17.97, "B2GP-PLYP-D3(BJ)": 17.82, "CCSD(T)": 17.78}, "agreement": "They agree on its sign, and span 0.19 eV (1% of ωB97M-V's).", "of_which_eV": {"zero-point": -0.05, "spin–orbit": -0.01}, "dissociation_energy_of_ZrCl3Br⁺_into_these_in_ωB97M-V_eV": 7.06}, {"dissociative attachment": "e⁻ + ZrCl3Br → ZrCl2Br⁻ + Cl", "eV": {"ωB97M-V": 3.39, "PBE0-D3(BJ)": 3.52, "r²SCAN-D4": 3.6, "B2GP-PLYP-D3(BJ)": 3.61, "CCSD(T)": 3.44}, "agreement": "They agree on its sign, and span 0.22 eV (6% of ωB97M-V's).", "of_which_eV": {"zero-point": -0.06, "spin–orbit": -0.04}, "dissociation_energy_of_ZrCl3Br⁻_into_these_in_ωB97M-V_eV": 5.15}, {"dissociative attachment": "e⁻ + ZrCl3Br → ZrCl2Br + Cl⁻", "eV": {"ωB97M-V": 1.26, "PBE0-D3(BJ)": 1.34, "r²SCAN-D4": 1.37, "B2GP-PLYP-D3(BJ)": 1.43, "CCSD(T)": 1.36}, "agreement": "They agree on its sign, and span 0.17 eV (13% of ωB97M-V's).", "of_which_eV": {"zero-point": -0.05, "spin–orbit": 0.0}, "dissociation_energy_of_ZrCl3Br⁻_into_these_in_ωB97M-V_eV": 3.02}, {"ion pair": "e⁻ + ZrCl3Br → ZrCl2Br⁺ + Cl⁻ + e⁻", "eV": {"ωB97M-V": 9.1, "PBE0-D3(BJ)": 9.08, "r²SCAN-D4": 9.07, "B2GP-PLYP-D3(BJ)": 9.17, "CCSD(T)": 9.17}, "agreement": "They agree on its sign, and span 0.10 eV (1% of ωB97M-V's).", "of_which_eV": {"zero-point": -0.03, "spin–orbit": 0.0}}]}, {"parts": [{"species": "ZrCl3", "name": "zirconium trichloride", "spins": {"ZrCl3": "doublet", "ZrCl3⁺": "singlet", "ZrCl3⁻": "singlet"}, "in_ωB97M-V_eV": {"adiabatic ionisation energy": 7.89, "adiabatic electron affinity": 1.42}}, {"species": "Br", "name": "bromine atom", "spins": {"Br": "doublet", "Br⁺": "triplet", "Br⁻": "singlet"}, "in_ωB97M-V_eV": {"adiabatic ionisation energy": 11.71, "adiabatic electron affinity": 3.23}}], "thresholds": [{"bond dissociation energy at 0 K": "ZrCl3Br → ZrCl3 + Br", "eV": {"ωB97M-V": 4.09, "PBE0-D3(BJ)": 4.21, "r²SCAN-D4": 4.29, "B2GP-PLYP-D3(BJ)": 4.31, "CCSD(T)": 4.2}, "agreement": "They agree on its sign, and span 0.22 eV (5% of ωB97M-V's).", "of_which_eV": {"zero-point": -0.04, "spin–orbit": -0.15}}, {"dissociative ionisation": "e⁻ + ZrCl3Br → ZrCl3⁺ + Br + 2 e⁻", "eV": {"ωB97M-V": 11.98, "PBE0-D3(BJ)": 12.02, "r²SCAN-D4": 12.07, "B2GP-PLYP-D3(BJ)": 12.14, "CCSD(T)": 12.08}, "agreement": "They agree on its sign, and span 0.16 eV (1% of ωB97M-V's).", "of_which_eV": {"zero-point": -0.02, "spin–orbit": -0.15}, "dissociation_energy_of_ZrCl3Br⁺_into_these_in_ωB97M-V_eV": 1.2}, {"dissociative ionisation": "e⁻ + ZrCl3Br → ZrCl3 + Br⁺ + 2 e⁻", "eV": {"ωB97M-V": 15.8, "PBE0-D3(BJ)": 15.96, "r²SCAN-D4": 16.11, "B2GP-PLYP-D3(BJ)": 15.98, "CCSD(T)": 15.87}, "agreement": "They agree on its sign, and span 0.31 eV (2% of ωB97M-V's).", "of_which_eV": {"zero-point": -0.04, "spin–orbit": -0.2}, "dissociation_energy_of_ZrCl3Br⁺_into_these_in_ωB97M-V_eV": 5.03}, {"dissociative attachment": "e⁻ + ZrCl3Br → ZrCl3⁻ + Br", "eV": {"ωB97M-V": 2.67, "PBE0-D3(BJ)": 2.92, "r²SCAN-D4": 3.01, "B2GP-PLYP-D3(BJ)": 3.01, "CCSD(T)": 2.75}, "agreement": "They agree on its sign, and span 0.34 eV (13% of ωB97M-V's).", "of_which_eV": {"zero-point": -0.06, "spin–orbit": -0.15}, "dissociation_energy_of_ZrCl3Br⁻_into_these_in_ωB97M-V_eV": 4.43}, {"dissociative attachment": "e⁻ + ZrCl3Br → ZrCl3 + Br⁻", "eV": {"ωB97M-V": 0.86, "PBE0-D3(BJ)": 0.94, "r²SCAN-D4": 0.97, "B2GP-PLYP-D3(BJ)": 1.08, "CCSD(T)": 0.94}, "agreement": "They agree on its sign, and span 0.22 eV (26% of ωB97M-V's).", "of_which_eV": {"zero-point": -0.04, "spin–orbit": 0.01}, "dissociation_energy_of_ZrCl3Br⁻_into_these_in_ωB97M-V_eV": 2.62}, {"ion pair": "e⁻ + ZrCl3Br → ZrCl3⁺ + Br⁻ + e⁻", "eV": {"ωB97M-V": 8.75, "PBE0-D3(BJ)": 8.76, "r²SCAN-D4": 8.74, "B2GP-PLYP-D3(BJ)": 8.9, "CCSD(T)": 8.82}, "agreement": "They agree on its sign, and span 0.16 eV (2% of ωB97M-V's).", "of_which_eV": {"zero-point": -0.02, "spin–orbit": 0.01}}]}], "notes": ["In ωB97M-V the lowest dissociative ionisation here is e⁻ + ZrCl3Br → ZrCl3⁺ + Br + 2 e⁻, at 11.98 eV. It's the lowest in the other methods too.", "In ωB97M-V the lowest dissociative attachment here is e⁻ + ZrCl3Br → ZrCl3 + Br⁻, at 0.86 eV. It's the lowest in the other methods too."]}, "structures": [{"species": "ZrCl3Br", "spin": "singlet", "in_ωB97X-D3(BJ)": {"parts": [{"part": "Zr", "count": 1, "Hirshfeld_charge_e": 0.6}, {"part": "Cl", "count": 3, "distances_Å": {"Zr–Cl": 2.311}, "Hirshfeld_charge_e": -0.16}, {"part": "Br", "count": 1, "distances_Å": {"Zr–Br": 2.458}, "Hirshfeld_charge_e": -0.13}], "angles_degrees": {"Br–Zr–Cl": [110], "Cl–Zr–Cl": [109]}, "zero_point_energy_eV": 0.129, "harmonic_wavenumbers_cm⁻¹": "83 84 100 104 106 308 414 441 441", "atoms_Å": "Zr 0.000 0.000 0.000; Cl -1.559 -1.005 -1.378; Cl 2.080 -0.095 -1.001; Cl -0.586 2.210 0.339; Br 0.070 -1.173 2.159"}}, {"species": "ZrCl3Br⁺", "spin": "doublet", "⟨S²⟩_in_ωB97M-V": 0.76, "starts_relaxed": {"by the learned potential": 22, "by DFT": 10}, "in_ωB97X-D3(BJ)": {"parts": [{"part": "Zr", "count": 1, "Hirshfeld_charge_e": 0.78, "Hirshfeld_spin": -0.01}, {"part": "Cl", "count": 2, "distances_Å": {"Zr–Cl": 2.263}, "Hirshfeld_charge_e": -0.04, "Hirshfeld_spin": 0.0}, {"part": "Cl", "count": 1, "distances_Å": {"Zr–Cl": 2.355}, "Hirshfeld_charge_e": 0.04, "Hirshfeld_spin": 0.33}, {"part": "Br", "count": 1, "distances_Å": {"Zr–Br": 2.58}, "Hirshfeld_charge_e": 0.26, "Hirshfeld_spin": 0.67}], "angles_degrees": {"Br–Zr–Cl": [70, 115], "Cl–Zr–Cl": [115, 116]}, "zero_point_energy_eV": 0.124, "harmonic_wavenumbers_cm⁻¹": "52 58 88 97 137 228 384 469 493", "atoms_Å": "Zr 0.000 0.000 0.000; Cl -1.637 -0.934 -1.253; Cl 2.080 -0.101 -0.885; Cl -0.554 1.990 1.130; Br -0.149 -0.450 2.536"}}, {"species": "ZrCl3Br⁻", "spin": "doublet", "⟨S²⟩_in_ωB97M-V": 0.75, "starts_relaxed": {"by the learned potential": 22, "by DFT": 10}, "in_ωB97X-D3(BJ)": {"parts": [{"part": "Zr", "count": 1, "Hirshfeld_charge_e": 0.33, "Hirshfeld_spin": 0.83}, {"part": "Cl", "count": 3, "distances_Å": {"Zr–Cl": 2.418}, "Hirshfeld_charge_e": -0.33, "Hirshfeld_spin": 0.04}, {"part": "Br", "count": 1, "distances_Å": {"Zr–Br": 2.574}, "Hirshfeld_charge_e": -0.34, "Hirshfeld_spin": 0.05}], "angles_degrees": {"Br–Zr–Cl": [101, 128], "Cl–Zr–Cl": [101, 129]}, "zero_point_energy_eV": 0.104, "harmonic_wavenumbers_cm⁻¹": "49 79 85 90 99 244 326 347 359", "atoms_Å": "Zr 0.000 0.000 0.000; Cl -1.907 -0.970 -1.127; Cl 2.309 0.070 -0.714; Cl -0.571 2.348 -0.052; Br 0.181 -1.543 2.052"}}], "notes_on_the_results": {"doubts": ["The methods disagree on the spin of ZrCl2Br⁻: the triplet is lower in PBE0-D3(BJ) and r²SCAN-D4, by up to 0.07 eV. The relaxed ZrCl2Br⁻ is taken as the singlet in every method.", "In ωB97M-V, ZrCl2Br⁻ is a mixture of spins (⟨S²⟩ is 0.33, against 0.00 for a pure singlet), and no energy is corrected for that.", "The methods disagree on the spin of ZrCl3⁻: the triplet is lower in PBE0-D3(BJ), by up to 0.02 eV. The relaxed ZrCl3⁻ is taken as the singlet in every method.", "In the reference determinant of B2GP-PLYP-D3(BJ), ZrCl3⁻ is a mixture of spins (⟨S²⟩ is 0.62, against 0.00 for a pure singlet), which makes B2GP-PLYP-D3(BJ) less sure."]}, "run_times": ["ωB97X-D3(BJ) relaxations of a neutral species, with its vibrations, and its single points in four functionals and with spin–orbit coupling, and its ions at that structure, its Hartree–Fock orbitals and its dipole in small fields, in PySCF (5 atoms): 500 s on 8 vCPUs (AMD EPYC).", "CCSD(T) in a quadruple-zeta basis, in PySCF, 18 runs (4 to 5 atoms): 79 to 2,274 s each on 16 vCPUs (AMD EPYC, Intel Xeon).", "search over the ions' shapes, conformers and spins, with the learned potential OrbMol-v2, 3 runs (4 to 5 atoms): 17 to 23 s each on 4 vCPUs (AMD EPYC).", "ωB97X-D3(BJ) relaxations of a cation, with its vibrations, and its single points in four functionals and with spin–orbit coupling, in PySCF (5 atoms): 845 s on 8 vCPUs (AMD EPYC).", "ωB97X-D3(BJ) relaxations of an anion, with its vibrations, and its single points in four functionals and with spin–orbit coupling, in PySCF (5 atoms): 846 s on 8 vCPUs (AMD EPYC).", "ωB97X-D3(BJ) relaxations of a neutral species, with its vibrations, and its single points in four functionals and with spin–orbit coupling, and its ions at that structure, its Hartree–Fock orbitals and its dipole in small fields, in PySCF, 4 runs (1 to 4 atoms): 18 to 537 s each on 4 vCPUs (AMD EPYC).", "ωB97X-D3(BJ) relaxations of a cation, with its vibrations, and its single points in four functionals and with spin–orbit coupling, in PySCF, 4 runs (1 to 4 atoms): 14 to 525 s each on 4 vCPUs (AMD EPYC).", "ωB97X-D3(BJ) relaxations of an anion, with its vibrations, and its single points in four functionals and with spin–orbit coupling, in PySCF, 4 runs (1 to 4 atoms): 13 to 1,436 s each on 4 vCPUs (AMD EPYC).", "CCSD(T) in a quadruple-zeta basis, in PySCF, 6 runs (1 atoms): 6 to 16 s each on 4 vCPUs (AMD EPYC)."]}